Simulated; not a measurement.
{"formula": "TaPd4Zn5", "space_group": "P4/mmm", "property": "optical response and colour of a metal", "method": {"name": "r²SCAN", "program": "dft", "known_error": "In our tests on 21 metals, its reflectance near 633 nm missed the measured one by 4 percentage points in the median, but by 19 to 28 in copper, TiN and AuAl₂, and in an earlier test by 38 in VN."}, "notes": ["The spectrum is that of independent particles, without local fields or spin–orbit coupling. The free electrons' damping isn't calculated, but taken as 0.1 eV. The transitions between bands are smeared by 0.1 eV, and their lifetimes, which would smooth peaks and dips, are left out.", "A reflectance is a flat surface's at normal incidence, and the colour is that of its mirror reflection in daylight. They and ε are means over polarisations. The film is free-standing and has that mean ε, and the sunlight is AM1.5G. The sphere is far smaller than the wavelength, and a value for a range is a mean over photon energy.", "The lowest plasmon is taken as the first energy at which ε₁ rises through zero with an ε₂ under 2, or under 5 if that zero is sharp. The strongest peak of energy loss can lie far higher. Over 8 eV ε₁ often grazes zero, so the plasmon can be many eV wide, and another zero could have counted. Its energy hasn't been tested against measurement."], "structure": {"cell": {"a": 2.903, "c": 16.96}, "sites": [["Ta", "1a", 0, 0, 0], ["Pd", "2g", 0, 0, 0.2096], ["Pd", "2g", 0, 0, 0.4028], ["Zn", "1d", 0.5, 0.5, 0.5], ["Zn", "2h", 0.5, 0.5, 0.1125], ["Zn", "2h", 0.5, 0.5, 0.3053]], "relaxed_in": "r²SCAN", "starting_structure": "a calculated one from the Alexandria database"}, "values": {"unscreened_plasma_energy_of_free_electrons_eV": 5.17, "least_unscreened_plasma_energy_over_polarisations_eV": 5.01, "polarisation_of_plasmon_and_onset": "none, as they are those of the mean ε", "lowest_plasmon_eV": 13.05, "interband_onset_eV": null, "reflectance_percent": {"450 nm": 50, "550 nm": 61, "633 nm": 63, "650 nm": 64}, "permittivity_at_633_nm": {"ε1": -7.6, "ε2": 16}, "interband_ε2": {"0.5 eV": 74, "0.75 eV": 60, "1 eV": 41, "1.25 eV": 30, "1.5 eV": 22, "2 eV": 15, "3 eV": 9.1, "5 eV": 8.0}, "plasmonic_quality_−ε1/ε2_at_633_nm": 0.48, "colour_CIELAB": {"L*": 82, "a*": -1, "b*": 9, "C*": 9}, "sunlight_absorbed_by_an_opaque_piece_percent": 35, "daylight_through_a_10_nm_film_percent": 29, "width_of_hyperbolic_range_eV": 0.0, "absorption_of_a_small_sphere_in_water_um2_per_um3": {"400 to 700 nm": 22, "700 to 1350 nm": 4.2}, "mean_interband_ε2_from_800_to_2500_nm": 44}, "ground_state": {"method": "r²SCAN", "program": "dft", "energy_above_hull_meV_per_atom": 45, "magnetic_order": "none"}, "notes_on_the_results": {"notes": ["The free electrons' plasma energy is 5.17 eV (5.0 across c and 5.5 along c). The mean ε₁ first rises through zero at 4.37 eV, but with an ε₂ of 6.3 that is too damped to count as a plasmon. The lowest zero that is sharp, or has little loss, is the plasmon at 13.05 eV.", "Up to 8 eV, the mean ε₂ of the transitions between bands has local peaks of 74 at 0.5 eV and 7.8 at 4.9 eV. It is already over 1 at 0.3 eV, the lowest energy that is looked at, so no onset is given. A clear window, in which it stays under 1 just above the plasmon, is looked for only where the plasmon lies under 5 eV.", "At 633 nm, by axis, ε is −5.7 + 18i across c and −11 + 11i along c. Depending on the polarisation, it reflects 59% across c and 70% along c, a contrast of 11 points.", "Between 0.5 and 5 eV, a small sphere of it in water absorbs with its most prominent peak at 4.16 eV, where its cross-section for each volume is 58 μm² per μm³ and ε is −1.0 + 6.2i for the polarisation that absorbs most. The sphere's plasmon needs ε₁ near −3.5 and a small ε₂.", "From 4.61 eV to 4.98 eV, ε₁ is negative for one polarisation and positive for another, and that is the widest of several such stretches. But to count as hyperbolic it has to be larger in size than ε₂ in both, and no such range is 0.05 eV wide. Within that stretch it comes nearest at 4.86 eV, where ε is 0.51 + 8.5i across c and −0.39 + 6.5i along c."]}, "run_times": {"this_property": ["r²SCAN single point with independent-particle optics (10 atoms, 484 k-points, 242-point k-mesh for the optics, 145 bands, k·p interpolation between the k-points): 1.7 min on 4 vCPUs (AMD EPYC)."]}}